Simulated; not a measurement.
{"series": "the step X–H → bare X + H in a nearby bond, in a cell of charge −1 (X is the site's own atom), at the dangling bonds in a stack of SiO₂ on Si(001) (model 3)", "what_changes": "the site", "about": "These values are gathered from the members' own records, and the series may have further members that aren't given here. A pair of members is compared in the methods that have both. The methods disagree on it if two put it in opposite orders, each by more than any stated margin, and it's otherwise too close to tell if one is within that margin. Signs are counted likewise. A percentage is null where the mean size is within the margin. Agreement between methods doesn't show that they're right.", "quantities": [{"quantity": "the top's height over the separated reactants, with the site neutral, any molecule in the gas and any carrier at the band edge of Si, in eV", "methods_and_checks": ["Plane-wave PAW DFT, with waves that fade out about a cutoff of 510 eV and end at 561, the one k-point (¼, ¼, ¼) and 0.01 eV of Gaussian smearing. A learned potential proposed each route, and r²SCAN and HSE06 each relaxed its ends and its elastic band, unless a member's note says otherwise. The other hybrids are single points on HSE06's path, and the other functionals on r²SCAN's. Each member has its own lowest route, so the partner atoms can differ, as well as what the series changes. A route has a start and an end. Each is this route's own local minimum, with the reactants or the products side by side, and their lowest form can lie well under it. Against 10 measured activation energies of H₂'s reaction with dangling bonds and of the H's loss, with zero-point terms, HSE06 was 0.35 eV off on average (16% of their size). That missed our marks, but beat predicting no change between like cases. The others' mean misses were: HISS 0.36 eV (17%), r²SCAN 0.39 eV (18%). At the Si and Ge of a channel, its barriers counted from H₂ in the gas were on average 0.33 eV too low (21%), and its energies to free an H atom 0.48 eV too high (18%). Some of the measured barriers count from H₂ dissolved in the oxide, which could move that first error by 0.1 eV (6%) either way. Those are all in Si, SiGe, SiC or SiO₂, and no other material's, passivant's or step's energy was checked. For SiO₂ on Si(001) (model 3), the HSE06 barrier for holes from Si into amorphous SiO₂, as a mean over its interfaces, is 0.69 eV (15%) under the median of 4 laboratories' measurements. For SiO₂ on Si(001) (model 3), the HSE06 barrier for electrons from the valence edge of Si into amorphous SiO₂, as a mean over its interfaces, is 0.55 eV (13%) under the median of 2 laboratories' measurements. On SiO₂ on Si(001) (model 3): The disorder of so small a cell leaves a built-in field of about 0.5 V/nm in the film, in HSE06, which shifts its levels with depth."], "members": [{"member": "a dangling bond on Si, backed by three Si (a model of the Pb1 centre), at H109, 1.0 Å into the Si from interface 1, Si(001) under SiO₂", "note": "In HSE06 and r²SCAN H209 ends on Si85 alone, and not midway in a bond.", "HSE06": 2.46, "HISS": 2.66, "r²SCAN": 2.49}, {"member": "a dangling bond on Si, backed by two Si and one O, at H111, 0.7 Å into the Si from interface 2, Si(001) under SiO₂", "note": "In HSE06 the path passes a well of at least 1.72 eV, which may come from a detour of the band, and only one of its tops was climbed. In r²SCAN the path passes a well of at least 1.55 eV, which may come from a detour of the band, and only one of its tops was climbed. In r²SCAN another route's end, with the products placed otherwise, lies 0.06 eV under this one's, so the barrier from there is that much higher.", "HSE06": 3.17, "HISS": 3.48, "r²SCAN": 3.11}], "agreement": {"margin": 0.05, "all methods": {"on_each_member's_sign": {"agree": 2, "disagree": 0}, "on_each_pair's_order": {"agree": 1, "disagree": 0}}, "HISS against HSE06": {"on_each_member's_sign": {"agree": 2, "disagree": 0}, "on_each_pair's_order": {"agree": 1, "disagree": 0}, "mean_difference": 0.255, "mean_absolute_difference_as_percent_of_the_mean_size": 9.1, "mean_absolute_difference_in_changes_between_members_as_percent_of_their_mean_size": 15.5}, "r²SCAN against HSE06": {"on_each_member's_sign": {"agree": 2, "disagree": 0}, "on_each_pair's_order": {"agree": 1, "disagree": 0}, "mean_difference": -0.015, "mean_absolute_difference_as_percent_of_the_mean_size": 1.6, "mean_absolute_difference_in_changes_between_members_as_percent_of_their_mean_size": 12.7}}}]}